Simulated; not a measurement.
{"formula": "GaAlP2", "space_group": "I-42d", "property": "lattice thermal conductivity", "of": {"temperature_K": 300}, "method": {"name": "the phonons' Boltzmann equation with three-phonon, four-phonon and isotope scattering, and wave-like tunnelling between branches, on forces from r²SCAN", "program": "The DFT code, phono3py 4.13 and FourPhonon 1.3, with our own scripts for the force constants", "known_error": "In our test of r²SCAN near 300 K on 44 crystals that are bonded in three dimensions, it lay typically 13% above single crystals' measured values and 50% above polycrystals', and one in ten was off by a factor of 2."}, "notes": ["Ga and Al are ordered here on sites with like surroundings, over which a real sample may mix them at random. The conductivity is the ordered model's. Scattering by disorder is left out, so the disordered alloy's may be several times lower, above all where it mixes unlike masses.", "The conductivity is a mean over directions, for the perfect lattice as it is at 0 K, whether or not that survives to this temperature.", "The force constants were fitted to the forces in 140 randomly displaced supercells, with Born charges found by perturbation theory with r²SCAN.", "The strongest bonds set the cubic forces' share, which says little of a loosely held atom.", "The carriers' medians are weighted by the heat that each mode carries, and that of the free path needn't be the product of the other two. These medians follow whichever modes still carry the heat, so more scattering can raise them.", "Branches are counted from the lowest at each wavevector.", "The phonons' mesh has 1,210 wavevectors, and a listed mode's share of the heat is that of all its equivalent wavevectors together. The modes nearest Γ also stand for the longer waves that the mesh misses, so their shares, and those of the lowest frequencies, depend on the mesh.", "The grains' walls are taken to scatter every phonon.", "Wavevectors q are in the reciprocal axes of the conventional cell.", "The remaining notes are on the crystal's structure and ground state.", "The gap in r²SCAN is typically 20 to 30% too narrow, by our tests."], "structure": {"cell": {"a": 5.465, "c": 10.935}, "sites": [["Ga", "4a", 0, 0, 0], ["Al", "4b", 0, 0, 0.5], ["P", "8d", 0.2496, 0.25, 0.125]], "relaxed_in": "r²SCAN", "starting_structure": "a calculated one from the Alexandria database"}, "values": {"conductivity_W_per_m_K": 46, "conductivity_by_axis_W_per_m_K": {"a": 46, "b": 46, "c": 46}, "isotopically_pure_conductivity_W_per_m_K": 47, "conductivity_in_100_nm_grains_W_per_m_K": 12, "lattice_thermal_diffusivity_mm2_per_s": 27, "isochoric_heat_capacity_MJ_per_m3_K": 1.72, "heat_carriers": {"median_free_path_nm": 850, "median_speed_km_per_s": 3.7, "median_lifetime_ps": 230, "percent_of_heat_capacity_that_carries_half_the_heat": 0.43}, "frequency_below_which_heat_is_carried_cm-1": {"50%": 50, "90%": 134}, "percent_of_heat_by_frequency_cm-1": {"0 to 40": 40, "40 to 60": 23, "60 to 80": 10, "80 to 100": 9, "100 to 120": 4, "120 to 140": 3, "140 to 160": 2, "160 to 180": 2, "180 to 200": 2, "over 200": 3}, "percent_of_heat_by_branch": {"1": 37, "2": 27, "3": 22, "4": 2, "5": 2, "6": 2, "7 to 24": 9}, "modes_that_carry_the_most_heat": [{"branch": 3, "at": "q = (1/11, 0, 0)", "equivalent_wavevectors": 4, "frequency_cm-1": 36, "speed_km_per_s": 6.5, "lifetime_ps": 550, "percent_of_heat": 7.5}, {"branch": 2, "at": "q = (1/11, 0, 1/5)", "equivalent_wavevectors": 8, "frequency_cm-1": 38, "speed_km_per_s": 4.5, "lifetime_ps": 430, "percent_of_heat": 5.1}, {"branch": 1, "at": "q = (1/11, 0, 1/5)", "equivalent_wavevectors": 8, "frequency_cm-1": 28, "speed_km_per_s": 3.3, "lifetime_ps": 630, "percent_of_heat": 4.0}, {"branch": 2, "at": "q = (1/11, 1/11, 1/5)", "equivalent_wavevectors": 8, "frequency_cm-1": 36, "speed_km_per_s": 3.5, "lifetime_ps": 600, "percent_of_heat": 3.8}, {"branch": 1, "at": "q = (1/11, 0, 0)", "equivalent_wavevectors": 4, "frequency_cm-1": 24, "speed_km_per_s": 4.4, "lifetime_ps": 600, "percent_of_heat": 3.7}, {"branch": 1, "at": "q = (1/11, 1/11, 1/5)", "equivalent_wavevectors": 8, "frequency_cm-1": 36, "speed_km_per_s": 3.4, "lifetime_ps": 610, "percent_of_heat": 3.6}, {"branch": 3, "at": "q = (0, 0, 1/5)", "equivalent_wavevectors": 2, "frequency_cm-1": 40, "speed_km_per_s": 6.4, "lifetime_ps": 440, "percent_of_heat": 3.3}, {"branch": 3, "at": "q = (1/11, 0, 1/5)", "equivalent_wavevectors": 8, "frequency_cm-1": 58, "speed_km_per_s": 6.7, "lifetime_ps": 110, "percent_of_heat": 2.9}], "heat_capacity_weighted_anharmonic_linewidth_percent_of_frequency": 0.46, "cubic_forces_at_classical_thermal_displacements_percent_of_harmonic": 15, "four_phonon_percent_of_heat_carrying_phonons_scattering": 6, "tunnelling_percent_of_conductivity": 0}, "ground_state": {"method": "r²SCAN", "program": "dft", "energy_above_hull_meV_per_atom": 4, "magnetic_order": "none"}, "notes_on_the_results": {"notes": ["The conductivity would be 6% higher without four-phonon scattering, and 1% lower in the relaxation-time approximation.", "Our own correction for the longest sound waves, which phono3py's mesh samples poorly, gives 17% of the conductivity.", "A separate calculation of its harmonic spectrum, by frozen waves, found no imaginary mode at its own wavevectors."]}, "run_times": {"this_property": ["Drawing of randomly displaced supercells: 1 s on 4 vCPUs (Intel Xeon).", "r²SCAN single point, 70 runs: from 6 s (40 atoms, 12 k-points) to 16 s (40 atoms, 24 k-points) on 16 vCPUs (AMD EPYC), summing to 9.9 min.", "r²SCAN single point, 74 runs: from 6 s (24 atoms, 12 k-points) to 18 s (32 atoms, 12 k-points) on 4 vCPUs (AMD EPYC), summing to 16 min.", "r²SCAN DFPT permittivity and Born charges with their ground state (8 atoms, 5×5×5 k-mesh, 5×5×5 k-mesh for the density and further k-points of its own for the field's response): 15 s on 16 vCPUs (AMD EPYC).", "phono3py and FourPhonon, phonon Boltzmann transport with three-phonon scattering and randomly sampled four-phonon processes, after a fit of force constants to given forces (8 atoms, 1,210 three-phonon q-points): 3.8 min on 16 vCPUs (AMD EPYC).", "Together these used 4.8 vCPU-hours."]}}